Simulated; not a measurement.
{"formula": "W3MoTe2Se6", "space_group": "P-6m2", "property": "band gap under pressure", "method": {"name": "r²SCAN+rVV10, from cells of slightly less and more volume with the shape and atoms relaxed, at 0 K", "program": "dft", "known_error": "In our tests of r²SCAN on nine mostly stiff crystals without moments, the gap's dE/d ln V was on average 1.0 eV from the measured one and its dE/dP 7 meV per GPa, though a soft crystal's error per GPa can be many times that."}, "notes": ["Its molecules, chains or layers are only weakly bound to one another, so the modulus, and any slope per GPa, is rough.", "The slopes leave out spin–orbit coupling, which can change them.", "The remaining notes are on the crystal's structure and ground state.", "Without spin–orbit coupling, a narrow gap in r²SCAN+rVV10 of a compound of Sb, Te, Hg or Tl can be too wide as well as too narrow."], "caution": "The crystal's structure or ground state is in some doubt; see the notes after the results.", "values": {"gap_slope_with_pressure_meV_per_GPa": -54.6, "gap_slope_with_log_volume_eV": 2.08, "least_direct_gap_slope_with_log_volume_eV": -1.77, "hydrostatic_bulk_modulus_GPa": 38.2}, "structure": {"cell": {"a": 3.354, "c": 26.874}, "sites": [["W", "1a", 0, 0, 0], ["W", "2h", "1/3", "2/3", 0.2429], ["Mo", "1b", 0, 0, 0.5], ["Te", "2h", "1/3", "2/3", 0.4305], ["Se", "2g", 0, 0, 0.1816], ["Se", "2g", 0, 0, 0.3042], ["Se", "2h", "1/3", "2/3", 0.0613]], "relaxed_in": "r²SCAN+rVV10", "starting_structure": "a calculated one from the Alexandria database"}, "ground_state": {"method": "r²SCAN+rVV10", "program": "dft", "energy_above_hull_meV_per_atom": 26, "band_gap_eV": 0.83, "band_gap_with_spin_orbit_eV": 0.8, "magnetic_order": "none"}, "notes_on_the_results": {"notes": ["With 2% less and more volume (steps of 0.02 in ln V), and the shape and atoms relaxed, the pressure changes by +0.86 and −0.67 GPa, which is a bulk modulus of 38.2 GPa. Each 1% of volume changes a by 0.13% and c by 0.73%.", "The r²SCAN+rVV10 gap changes by −40 meV when squeezed and by +44 meV when stretched, so dE/d ln V is 2.08 eV and dE/dP is −54.6 meV per GPa.", "The least direct gap changes by +35 meV when squeezed and by −36 meV when stretched, so its dE/d ln V is −1.77 eV and its dE/dP is 46.3 meV per GPa.", "The remaining notes are on the crystal's structure and ground state.", "Learned potentials relaxed some other structures of this formula and put them higher, and DFT didn't calculate them, so one may still be lower."]}, "run_times": {"this_property": ["r²SCAN+rVV10 relaxation in a fixed cell, 7 runs (12 atoms, 242 k-points): from 11 s (1 step) to 24 s (4 steps) on 16 vCPUs (AMD EPYC), summing to 2.0 min.", "r²SCAN+rVV10 single point with band energies, 3 runs (12 atoms, 162 k-points, bands at 34 k-points): 10 to 16 s each on 16 vCPUs (AMD EPYC), summing to 37 s.", "Together these used 43 vCPU-minutes."]}}